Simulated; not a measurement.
{"formula": "TeO3", "space_group": "P6_322", "property": "dielectric response", "method": {"name": "r²SCAN perturbation theory, at 0 K", "program": "dft", "known_error": "In our tests against measurements, in r²SCAN, electronic permittivities of main-group and closed-shell compounds were typically 4% too high (65 crystals), and static ones under 20 were 4% off (85, mostly measured at room temperature)."}, "notes": ["In our tests on crystals that have gaps under 1.5 eV and no Pb or Bi, the electronic permittivity was up to 40% off.", "The indices and the reflectance, at normal incidence, hold well below the gap and above the vibrations, and the polarisability is by Clausius and Mossotti's relation. A single permittivity is a mean over directions, and the single index and the reflectance follow from the mean electronic permittivity. The principal indices are listed lowest first, and the birefringence is their spread.", "Tensors have x along a and y in the plane of a and b, and a Born tensor is that of the atom at its site's listed position, with a row for each direction of the field.", "The listed frequencies are harmonic, at Γ and transverse, with each degenerate set given once. Stability away from Γ wasn't calculated.", "The static permittivity is for a cell that keeps its shape, so it leaves out any part from a piezoelectric strain.", "The values leave out spin–orbit coupling."], "caution": "Some of these results are doubtful; see the notes after them.", "structure": {"cell": {"a": 4.77, "c": 4.45}, "sites": [["Te", "2c", "1/3", "2/3", 0.25], ["O", "6g", 0.3395, 0, 0]], "relaxed_in": "r²SCAN", "starting_structure": "a calculated one from the Open Quantum Materials Database"}, "values": {"static_permittivity": 13.2, "electronic_permittivity": 4.95, "ionic_permittivity": 8.23, "refractive_index": 2.22, "principal_refractive_indices": [2.207, 2.207, 2.259], "birefringence": 0.052, "reflectance_below_the_gap": 0.144, "electronic_polarisability_Å3_per_formula_unit": 5.95, "static_permittivity_tensor": [[11.3, 0, 0], [0, 11.3, 0], [0, 0, 17.0]], "electronic_permittivity_tensor": [[4.87, 0, 0], [0, 4.87, 0], [0, 0, 5.1]], "born_charges_e": [{"site": "Te", "mean": 5.93, "tensor": [[5.69, 0, 0], [0, 5.69, 0], [0, 0, 6.4]]}, {"site": "O", "mean": -1.98, "tensor": [[-1.19, 0, 0], [0, -2.61, 1.08], [0, 1.15, -2.13]]}], "infrared_active_frequencies_cm-1": [221, 296, 477, 658, 698], "permittivity_that_each_adds": [3.07, 2.49, 0.93, 0.88, 0.86], "other_optical_frequencies_cm-1": [242, 287, 293, 436, 437, 448, 469, 632, 802], "highest_polar_longitudinal_frequency_cm-1": 832}, "ground_state": {"method": "r²SCAN", "program": "dft", "energy_above_hull_meV_per_atom": 76, "magnetic_order": "none"}, "notes_on_the_results": {"notes": ["The k-mesh may be coarse for the vibrations. It wasn't refined further, since a small error in their forces would change the static permittivity by under 4%.", "The least direct gap is only 1.12 eV in r²SCAN, whose gaps are usually too narrow, so the electronic permittivity and the figures that grow with it may be too large. In our tests r²SCAN's ε∞ was 7% above measurement in GaAs, but 29% in Cu₂O, whose band edge has d states.", "Of the 8.23 that the ions add to the mean permittivity, 3.07 comes from the vibration at 221 cm⁻¹ (kinetic energy 81% O and 19% Te), 2.49 from that at 296 cm⁻¹ (87% O and 13% Te) and 0.93 from that at 477 cm⁻¹ (89% O and 11% Te). The polar vibrations' mean frequency, weighted by what each adds and taken over inverse squares, is 288 cm⁻¹.", "The lowest optical vibration's kinetic energy is 81% O and 19% Te, and the highest one's 100% O.", "The remaining notes are on the crystal's structure and ground state.", "The crystal lies 76 meV per atom above another structure of this formula, a measured one (COD 7035629) in space group R-3c.", "At its size, the gap in r²SCAN is typically 20 to 40% too narrow, by our tests, and can be under half the real one."]}, "run_times": {"this_property": ["r²SCAN DFPT Γ-point phonons, permittivity and Born charges with their ground state (8 atoms, 7×7×7 k-mesh, further k-points of its own for the field's response): 36 s on 16 vCPUs (Intel Xeon)."]}}